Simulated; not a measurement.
{"step": "SiBr3N(CH3)2* → N(CH3)2* + SiBr3*", "face": "tetragonal WSi₂(112)", "about": "Part of a network of reactions for the thermal atomic layer deposition of WSi2 on itself. The slab was cut from the crystal at rev-vdW-DF2's lattice (a = 3.226, c = 7.858 Å), and is 8.4 Å thick, with its lowest 57% of atoms held and Si outermost. In rev-vdW-DF2 it had the lowest surface energy of 19 endings of 9 low-index faces that aren't polar, each in its smallest cell, at chemical potentials midway between those of the film's equilibria with its two neighbouring solids. In rev-vdW-DF2's tests of this slab with Cl, CO and an adatom, a finer k-mesh than the energies' moved an energy of adsorption by up to 0.005 eV (0.3%), a wider cell (where the site was the same) by 0.04 eV (2.4%), and more held layers by 0.09 eV (5.5%), where the percentages are of those energies' mean size. Its outer atoms shift off their symmetric places, in patterns that lie within 0.02 eV a cell of one another. The film is taken to be this form of the crystal, though it may grow in another, or be amorphous.", "method": "Plane-wave PAW DFT in our DFT code. rev-vdW-DF2 made the structures and vibrations, from starts that learned potentials proposed, and r²SCAN+rVV10, optB88-vdW and RPBE are single points on those structures. optB88-vdW is close kin to rev-vdW-DF2, so their agreement shows little, and RPBE has no dispersion, so it binds large fragments too weakly. A star marks what is adsorbed. Each fragment is alone in its cell on a clean face, where a film that grows is crowded and rough. Energies are electronic, with no zero-point energy unless they say so. The slab is W24Si60, with its lowest 48 atoms held, in a cell of 1.24 nm² by 27.5 Å, with a dipole correction. Its k-mesh is 2×2 shifted for structures and 3×3 for energies, which are extrapolated from a Gaussian smearing of 0.2 eV. Each energy had a search for lower electronic states. rev-vdW-DF2's also tested for a magnet, and the other methods have spin only where it found one. Wavenumbers are with the slab held still, so by the reduced mass the stretch of a bond to one of its atoms is too low, by up to about half where that atom is much the lighter. Reactants and products are each at their lowest found, and apart, from runs that aren't among those timed here. For a metal complex that any cycle doses, a whole silane, H2, O2, O3 and N2O, that is only among the forms in which it lands from the gas. Free molecules and solids were relaxed in rev-vdW-DF2 too, in cells and meshes of their own, and each method has one cutoff for them and the slab. Atoms count as bonded within 1.22 times the sum of their covalent radii plus 0.1 Å, and hollows of different stacking aren't told apart.", "search": "The learned potential PET-MAD began 36 scans and 80 guesses with the bonds half made, and refined the lowest. Another learned potential climbed from 32 copies of the lowest tops. DFT tried 1 of the lowest paths, and a lower one may exist. Moves between sites and conformers are taken to be faster than the step. One calculator jumped between all these structures, which is the likely cause of any warning on its trajectory's energy.", "known_errors": ["Against 15 barriers of small molecules on Ru, Rh, Ir and NiAl, derived from measurements (three are those of functionals that match molecular beams, one of them RPBE), the mean absolute error was 0.41 eV (46% of the mean size) in rev-vdW-DF2, 0.50 (55%) in r²SCAN+rVV10, 0.35 (39%) in optB88-vdW and 0.16 (18%) in RPBE. On average rev-vdW-DF2 put the 7 from the gas 0.56 eV (77%) too low, the 5 splittings on the surface 0.29 eV (31%) too low and the 3 recombinations 0.28 eV (22%) too high. In rev-vdW-DF2, 29 differences between them of over 0.2 eV (0.87 on average) were 58% off, and 86% had the right sign. So rev-vdW-DF2 missed our pass mark (0.2 eV and 25%, with differences under 50% off and 85% right in sign). RPBE met it. Trends between faces are barely tested. No measured case had a halogen, a precursor or a large ligand, or was on Mo or a silicide.", "A random 162 steps were searched again on PET-MAD alone, about three times as hard and from another seed. In rev-vdW-DF2 its top was over 0.1 eV lower (about 14% of a typical barrier) in 24, and that much higher in 11. Only 10 of the lower ones were converged saddles that lead to the products, and those were at most 0.5 eV lower.", "As a test of the program alone, VASP made r²SCAN+rVV10 single points on the same structures for 1099 steps of smaller fragments without spin. Its barriers differed from our DFT code's by a mean 0.004 eV (0.6% of their mean size), and by at most 0.03."], "outcome": "The top is a saddle that was converged on DFT's forces, with a negative curvature along its mode. DFT relaxations from its two sides gave the structures before and after it. Those could stop at 0.05 eV/Å, so either may be a shelf and no true minimum. The saddle's mode hardly changes the reacting N–Si distance, so it's mainly another motion, such as a turn, a slide or an approach to the slab.", "top_above_the_reactants_eV": {"rev-vdW-DF2": 0.75, "r²SCAN+rVV10": 1.06, "optB88-vdW": 0.74, "RPBE": 0.82, "range": "0.32 eV, 38% of their mean size (0.32 eV without RPBE)"}, "top_above_the_free_molecule_eV": {"rev-vdW-DF2": -0.3, "r²SCAN+rVV10": -0.06, "optB88-vdW": -0.39, "RPBE": 1.22, "range": "1.61 eV, 327% of their mean size (0.33 eV without RPBE)", "signs": "differ, but only by RPBE's"}, "reaction_energy_eV": {"rev-vdW-DF2": -1.05, "r²SCAN+rVV10": -1.08, "optB88-vdW": -1.09, "RPBE": -1.49, "range": "0.44 eV, 37% of their mean size (0.04 eV without RPBE)", "signs": "agree"}, "rates": {"about": "By transition-state theory, at kT/h over the highest in free energy of the top and the two sides, with no tunnelling, diffusion or count of equivalent paths. Where two fragments meet, a constant is per site, and is to be multiplied by both coverages. The adsorbate's atoms vibrate harmonically on a rigid slab, with imaginary modes and those under 50 cm⁻¹ raised to that, which understates the entropy of what is loosely bound.", "°C": [200, 300, 400], "forward": {"rev-vdW-DF2_zero_point_change_to_the_top_eV": -0.04, "rev-vdW-DF2_prefactor_over_the_top_at_300_°C_per_s": "8.9e+12", "log10_rate_constant_per_s": {"rev-vdW-DF2": [5.4, 6.7, 7.7], "r²SCAN+rVV10": [2.0, 4.0, 5.3], "optB88-vdW": [5.5, 6.8, 7.8], "RPBE": [4.6, 6.1, 7.2], "range": [3.5, 2.8, 2.5], "range_without_RPBE": [3.5, 2.8, 2.5]}}, "backward": {"rev-vdW-DF2_zero_point_change_to_the_top_eV": 0.0, "rev-vdW-DF2_prefactor_over_the_top_at_300_°C_per_s": "3.0e+11", "log10_rate_constant_per_s": {"rev-vdW-DF2": [-7.7, -4.4, -2.0], "r²SCAN+rVV10": [-11.4, -7.5, -4.6], "optB88-vdW": [-8.0, -4.6, -2.2], "RPBE": [-13.2, -8.9, -5.8], "range": [5.5, 4.5, 3.8], "range_without_RPBE": [3.7, 3.1, 2.6]}}, "from_the_gas": {"about": "Of an ideal gas that is trapped at every collision, and then either leaves or takes this step, on 15 sites a nm².", "collisions_per_site_and_s_at_10_Pa": [4600.0, 4200.0, 3800.0], "log10_chance_per_collision": {"rev-vdW-DF2": [-3.3, -3.6, -3.9], "r²SCAN+rVV10": [-5.7, -5.7, -5.6], "optB88-vdW": [-2.3, -2.8, -3.2], "RPBE": [-19.4, -17.0, -15.3], "range": [17.1, 14.2, 12.1], "range_without_RPBE": [3.4, 2.9, 2.4]}}}, "in_rev-vdW-DF2": {"apart": {"SiBr3N(CH3)2*": "N to 1 Si", "SiBr3*": "Si to 1 Si", "N(CH3)2*": "N to 1 Si"}, "along_the_path": {"before": {"eV_against_the_top_on_the_structures_mesh": -0.7, "parting_N5–Si10_Å": 1.8, "bonded": "N to 1 Si"}, "top": {"eV_against_the_top_on_the_structures_mesh": 0.0, "parting_N5–Si10_Å": 1.98, "bonded": "N to 1 Si; Br to 1 Si"}, "after": {"eV_against_the_top_on_the_structures_mesh": -3.16, "parting_N5–Si10_Å": 3.32, "bonded": "N to 1 Si; Si to 4 Si and 2 W; Br to 1 Si (×3)"}}, "at_the_top": {"bonds_to_the_slab_Å": {"N5–Si(s)": [1.98], "Br11–Si(s)": [2.87]}, "own_bonds_Å": {"C1–N5": 1.5, "N5–C6": 1.49, "N5–Si10": 1.98, "Si10–Br11": 2.57, "Si10–Br12": 2.28, "Si10–Br13": 2.29}, "bader_charge_e": -0.62, "bader_charges_e": {"C1": 0.24, "N5": -1.45, "C6": 0.26, "Si10": 1.76, "Br11": -0.42, "Br12": -0.61, "Br13": -0.61}, "work_function_eV": {"clean": 4.63, "with_it": 4.64}, "largest_move_of_a_slab_atom_Å": 0.42, "wavenumbers_cm-1": "91i 23 32 39 54 63 72 88 98 112 159 213 222 259 271 279 326 346 394 448 473 826 974 1065 1085 1130 1188 1377 1401 1414 1421 1435 1441 2929 2932 3004 3004 3035 3055", "structure_Å": "C1 0.00 0.00 2.37; H2 -0.19 0.11 3.45; H3 -0.87 0.37 1.80; H4 0.88 0.59 2.09; N5 0.23 -1.45 2.05; C6 -0.91 -2.25 2.60; H7 -1.85 -1.84 2.22; H8 -0.89 -2.19 3.70; H9 -0.82 -3.29 2.28; Si10 1.97 -1.92 2.86; Br11 4.41 -1.37 2.26; Br12 1.63 -1.34 5.04; Br13 1.88 -4.21 2.92; Si(s) 0.39 -1.59 0.09; Si(s) 4.15 -0.73 -0.52"}}, "notes": ["SiBr3N(CH3)2* is taken as it lands from the gas, with no full bond from its Si to the slab. A form with one may be much lower, and may be the one in which it lands on another face.", "Past the top further bonds part, to give N(CH3)2* + 3 Br* + Si*, so the path doesn't end at the equation's products, and any backward rate follows only from detailed balance.", "In RPBE the reactant lies above the free molecule at this structure, so that method's rates here mean little."], "run_times": ["a search for a fragment's poses with the learned potential PET-MAD (97 atoms): 896 s on 16 vCPUs (AMD EPYC).", "a search for a step's saddles with the learned potential PET-MAD (97 atoms): 3,185 s on 16 vCPUs (Intel Xeon).", "rev-vdW-DF2 search for a saddle and its ends in our DFT code, with the learned potential PET-MAD choosing the steps, 2 runs (97 atoms): 884 to 939 s each on 16 vCPUs (AMD EPYC).", "rev-vdW-DF2 relaxation of a slab in our DFT code (84 atoms): 26 s on 16 vCPUs (AMD EPYC).", "rev-vdW-DF2 single point on a slab in our DFT code, with a search for lower electronic states, 3 runs (84 to 97 atoms): 15 to 298 s each on 16 vCPUs (AMD EPYC).", "r²SCAN+rVV10 single point on a slab in our DFT code, with a search for lower electronic states, 2 runs (84 to 97 atoms): 90 to 123 s each on 16 vCPUs (AMD EPYC).", "optB88-vdW single point on a slab in our DFT code, with a search for lower electronic states, 2 runs (84 to 97 atoms): 30 to 60 s each on 16 vCPUs (AMD EPYC, Intel Xeon).", "RPBE single point on a slab in our DFT code, with a search for lower electronic states, 2 runs (84 to 97 atoms): 37 to 39 s each on 16 vCPUs (AMD EPYC, Intel Xeon).", "searches for saddles and their ends with a learned potential, and not DFT (97 atoms): 30 s on one shared H100.", "rev-vdW-DF2 force constants of an adsorbate by finite differences in our DFT code, 3 runs (97 atoms): 308 to 514 s each on 16 vCPUs (AMD EPYC)."]}